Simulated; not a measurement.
{"fragment": "CH3C(CH3)NH", "formula": "C3H7N", "face": "Rh(111)", "about": "Part of a network of reactions for the thermal atomic layer deposition of Rh on itself. The slab was cut from the crystal at rev-vdW-DF2's lattice (a = 3.811 Å), and is 6.6 Å thick, with its lowest 50% of atoms held. In rev-vdW-DF2's tests of this slab with Cl, CO and an adatom, a finer k-mesh than the energies' moved an energy of adsorption by up to 0.01 eV (0.6%), a wider cell (where the site was the same) by 0.04 eV (2.1%), and more held layers by 0.06 eV (3.0%), where the percentages are of those energies' mean size. The clean slab has no moment in rev-vdW-DF2, but r²SCAN+rVV10 has a magnetic state that is 3 meV an atom lower, which isn't used.", "method": "Plane-wave PAW DFT. rev-vdW-DF2 made the structures and vibrations, from starts that learned potentials proposed, and r²SCAN+rVV10, optB88-vdW and RPBE are single points on those structures. optB88-vdW is close kin to rev-vdW-DF2, so their agreement shows little, and RPBE has no dispersion, so it binds large fragments too weakly. A star marks what is adsorbed. Each fragment is alone in its cell on a clean face, where a film that grows is crowded and rough. Energies are electronic, with no zero-point energy unless they say so. The slab is Rh64, with its lowest 32 atoms held, in a cell of 1.01 nm² by 25 Å, with a dipole correction. Its k-mesh is 2×2 shifted for structures and 3×3 shifted for energies, which are extrapolated from a Gaussian smearing of 0.2 eV. Each energy had a search for lower electronic states. rev-vdW-DF2's also tested for a magnet, and the other methods have spin only where it found one. Free molecules and solids were relaxed in rev-vdW-DF2 too, in cells and meshes of their own, and each method has one cutoff for them and the slab. Atoms count as bonded within 1.22 times the sum of their covalent radii plus 0.1 Å, and hollows of different stacking aren't told apart. Wavenumbers are with the slab held still, so by the reduced mass the stretch of a bond to one of its atoms is too low, by up to about half where that atom is much the lighter.", "search": "The learned potential PET-MAD relaxed 112 starts, which were made by docking it at random sites. It then tried 64 changes to the lowest. Another learned potential relaxed 144 more starts. DFT relaxed 5 of the proposed structures.", "known_errors": ["Against 9 binding energies of H, O and small molecules on Ru, Rh and Ir, derived from measurements, the mean absolute error was 0.33 eV (29% of the mean size) in rev-vdW-DF2, 0.49 (43%) in r²SCAN+rVV10, 0.33 (29%) in optB88-vdW and 0.29 (25%) in RPBE. In rev-vdW-DF2, all of them were too strong. RPBE's error is mostly that of NH₃ and two alkanes, which it binds too weakly or not at all. In rev-vdW-DF2, 7 differences between them of over 0.2 eV (0.61 on average) were 25% off, and 100% had the right sign. So rev-vdW-DF2 missed our pass mark (0.2 eV and 25%, with differences under 50% off and 85% right in sign). Trends between faces are barely tested. No measured case had a halogen, a precursor or a large ligand, or was on Mo or a compound.", "A random 75 early fragments were searched again, about three times as hard and from another seed. In rev-vdW-DF2 that found a state over 0.1 eV lower (3% of a mean formation energy) in 6 of them, by at most 0.8 eV. The larger ones among them had had about 50 to 65 starts on PET-MAD, where later ones have 112."], "adsorption_energy_eV": {"reaction": "CH3C(CH3)NH(g) → CH3C(CH3)NH*", "rev-vdW-DF2": -1.61, "r²SCAN+rVV10": -1.89, "optB88-vdW": -1.58, "RPBE": -0.24, "range": "1.65 eV, 124% of their mean size (0.31 eV without RPBE)", "signs": "agree"}, "formation_energy_eV": {"reaction": "3 CH4(g) + NH3(g) → CH3C(CH3)NH* + 4 H2(g)", "rev-vdW-DF2": 1.51, "r²SCAN+rVV10": 1.63, "optB88-vdW": 1.51, "RPBE": 3.24, "range": "1.73 eV, 88% of their mean size (0.12 eV without RPBE)", "signs": "agree"}, "desorption": {"about": "Whole, by detailed balance with an ideal gas, assuming that every collision sticks with no barrier, on 15 sites a nm². It may react sooner. The adsorbate's atoms vibrate harmonically on a rigid slab, with imaginary modes and those under 50 cm⁻¹ raised to that, which understates the entropy of what is loosely bound.", "°C": [200, 300, 400], "rev-vdW-DF2_zero_point_change_on_adsorbing_eV": -0.0, "free_energy_of_adsorption_at_10_Pa_eV": {"rev-vdW-DF2": [-0.22, 0.07, 0.35], "r²SCAN+rVV10": [-0.5, -0.21, 0.08], "optB88-vdW": [-0.19, 0.1, 0.39]}, "log10_rate_constant_per_s": {"rev-vdW-DF2": [1.7, 4.6, 6.6], "r²SCAN+rVV10": [-1.3, 2.1, 4.5], "optB88-vdW": [2.0, 4.9, 6.9], "range": [3.3, 2.8, 2.4]}, "unbound_at_this_structure_or_too_weakly_bound_for_a_rate_in": ["RPBE"]}, "in_rev-vdW-DF2": {"bonded": "C to 1 Rh; N to 2 Rh", "bonds_to_the_slab_Å": {"C5–Rh(s)": [2.1], "N10–Rh(s)": [2.07, 2.07]}, "own_bonds_Å": {"C1–C5": 1.52, "C5–C6": 1.52, "C5–N10": 1.45}, "bader_charge_e": -0.27, "bader_charges_e": {"C1": 0.01, "C5": 0.26, "C6": 0.01, "N10": -0.95}, "work_function_eV": {"clean": 5.43, "with_it": 4.63}, "d_band_centre_of_the_bonded_atoms_when_clean_eV": -1.77, "largest_move_of_a_slab_atom_Å": 0.11, "wavenumbers_cm-1": "95 134 156 225 233 256 262 369 445 503 565 624 791 898 930 949 1019 1129 1146 1163 1328 1344 1385 1401 1406 1418 2849 2851 2896 2900 3007 3011 3265", "poses_and_their_eV_above_it_on_the_structures_mesh": [["C to 1 Rh; N to 2 Rh", 0.0], ["N to 1 Rh", 0.11], ["C to 1 Rh; N to 2 Rh", 0.27]], "structure_Å": "C1 0.00 0.00 2.86; H2 -0.93 0.55 3.06; H3 0.48 -0.25 3.83; H4 0.70 0.67 2.31; C5 -0.29 -1.28 2.08; C6 -1.25 -2.17 2.85; H7 -1.48 -3.11 2.31; H8 -2.19 -1.64 3.06; H9 -0.79 -2.46 3.82; N10 0.91 -1.97 1.64; H11 1.53 -2.33 2.39; Rh(s) -0.91 -0.92 0.10; Rh(s) 0.52 -3.27 0.08; Rh(s) 1.84 -0.98 0.08"}, "run_times": ["a search for a fragment's poses with the learned potential PET-MAD (75 atoms): 404 s on 16 vCPUs (AMD EPYC).", "relaxations with a learned potential, and not DFT (75 atoms): 22 s on one shared H100.", "rev-vdW-DF2 relaxation of a slab, 6 runs (64 to 75 atoms): 27 to 269 s each on 16 vCPUs (AMD EPYC).", "rev-vdW-DF2 single point on a slab, with a search for lower electronic states, 3 runs (64 to 75 atoms): 18 to 449 s each on 16 vCPUs (AMD EPYC).", "r²SCAN+rVV10 single point on a slab, with a search for lower electronic states, 2 runs (64 to 75 atoms): 101 to 153 s each on 16 vCPUs (AMD EPYC).", "optB88-vdW single point on a slab, with a search for lower electronic states, 2 runs (64 to 75 atoms): 40 to 67 s each on 16 vCPUs (AMD EPYC).", "RPBE single point on a slab, with a search for lower electronic states, 2 runs (64 to 75 atoms): 29 to 68 s each on 16 vCPUs (AMD EPYC).", "rev-vdW-DF2 force constants of an adsorbate by finite differences in the DFT code, 2 runs (75 atoms): 588 to 694 s each on 16 vCPUs (AMD EPYC)."]}